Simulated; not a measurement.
{"formula": "BaNd2Ti3O10", "space_group": "P2_1/m", "property": "the electronic and static permittivities, Born charges and optical vibrations at Γ", "method": {"name": "the dielectric response, starting from the crystal as relaxed in PBEsol", "program": "Our DFT code and perhaps", "run_in": "PBEsol", "as_run": ["Our DFT code calculated the response to a field by perturbation theory in PBEsol, for the relaxed crystal."], "by_quantity": ["birefringence: PBEsol, of the electrons alone, at long wavelengths; in size", "refractive index: PBEsol, of the electrons alone, at long wavelengths"], "in_general": "Perturbation theory gives the electronic permittivity and, except in most magnets, the Born charges. Where it can't take the ground state's functional, another stands in. Harmonic vibrations give the ions' part. Against measurements, r²SCAN's electronic permittivity was typically 5% off (HSE06's 2%), at worst 31% high or 66% low, and the top frequency 3%. Across 120 crystals, r²SCAN's static permittivity was typically 4% off below 20, and 21% above. Our DFT code gives the electrons' response and force constants. A repeat uses VASP. Our own scripts take slopes where runs give only forces or Berry phases, impose symmetry and sum rules, find the modes, and apply Gonze and Lee's formulas.", "caveats": ["Our PAW files hold the 4f electrons of Nd in the core, as those of a trivalent ion, so its 4f moments and levels are left out unless a method treats that shell by name."]}, "values": {"electronic_permittivity": 5.39, "static_permittivity": null, "refractive_index": 2.322, "birefringence": 0.108, "lowest_optical_vibration_at_Γ_in_cm⁻¹": null, "highest_vibration_at_Γ_without_the_longitudinal_shift_in_cm⁻¹": null, "highest_vibration_at_Γ_with_the_longitudinal_shift_in_cm⁻¹": null}, "structure": {"cell": {"a": 7.663, "b": 7.583, "c": 14.347, "beta": 97.62}, "sites": [["Ba", "2e", 0.1348, 0.25, 0.5159], ["Ba", "2e", 0.6321, 0.25, 0.5472], ["Nd", "2e", 0.2299, 0.25, 0.8478], ["Nd", "2e", 0.294, 0.25, 0.1468], ["Nd", "2e", 0.7103, 0.25, 0.8445], ["Nd", "2e", 0.803, 0.25, 0.1479], ["Ti", "2a", 0, 0, 0], ["Ti", "2b", 0.5, 0, 0], ["Ti", "4f", 0.0706, 0.5005, 0.2916], ["Ti", "4f", 0.4235, 0.5041, 0.7056], ["O", "2e", 0.0786, 0.25, 0.2874], ["O", "2e", 0.4169, 0.25, 0.7217], ["O", "2e", 0.5605, 0.25, 0.2517], ["O", "2e", 0.5544, 0.25, 1.0258], ["O", "2e", 0.931, 0.25, 0.9814], ["O", "2e", 0.948, 0.25, 0.7535], ["O", "4f", 0.0496, 0.0444, 0.1322], ["O", "4f", 0.0897, 0.5428, 0.413], ["O", "4f", 0.1867, 0.5075, 0.7462], ["O", "4f", 0.247, 0.059, 0.9896], ["O", "4f", 0.3184, 0.5121, 0.2715], ["O", "4f", 0.385, -0.0016, 0.5827], ["O", "4f", 0.489, 0.4629, 0.8683]], "relaxed_in": "PBEsol", "starting_structure": "a calculated one from the Materials Project"}, "notes_on_the_results": {"notes": ["Our DFT code calculated the response to a field by perturbation theory in PBEsol, for the relaxed crystal.", "Electronic permittivity ε∞, with the ions held: 5.59 along b, and from 5.09 to 5.48 in the plane of a and c, with a mean of 5.39. Well below the gap and above the vibrations, the mean gives a refractive index of 2.322, and the birefringence is 0.108.", "Born charges in e, as means over directions, with their range over an element's sites: Ba +3.04, Nd +3.88 to +3.97, Ti +5.37 to +6.02, O −2.98 to −2.42.", "The run for the vibrations at Γ was stopped at our time limit, so neither they nor the static permittivity are given."]}, "run_times": {"this_calculation": ["Our DFT code, PBEsol DFPT Γ-point phonons, permittivity and Born charges with their ground state, unfinished (64 atoms, 24 k-points): 5.0 h on 16 vCPUs (Intel Xeon).", "Our DFT code, PBEsol DFPT permittivity and Born charges with their ground state (64 atoms, 24 k-points, 96-point k-mesh for the field's response in a reduced basis): 19 min on 16 vCPUs (Intel Xeon).", "Together these used 85 vCPU-hours."]}}